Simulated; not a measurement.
{"formula": "MnPd3O8", "space_group": "R-3m", "property": "magnetocrystalline anisotropy and orbital moments", "method": {"name": "r²SCAN with spin–orbit coupling, in the projected form, by second variation", "program": "dft", "known_error": "On insulators with first-row d³ or high-spin d⁵ ions in our tests, it missed the measured anisotropy by up to 0.35 meV per magnetic atom. On eight of those in the DFT code, second variation missed by up to 0.13 meV, which was half of that crystal's measured value, and gave the wrong sign for one with a tiny anisotropy. r²SCAN has no unique form for spins that can tilt. On 60 random magnets with small cells, in the DFT code but with older PAW data and coarser k-meshes, the spin–orbit part in its multicollinear form, which we trust less, differed from the projected form's by a median of 21%, and had the other sign for 6. In the projected form, second variation came within 10% of self-consistent runs for 56 of the 58 of those that had both."}, "notes": ["In the calculated order, spins are opposed in all of the Mn–Mn pairs at 5.86 Å and in none at 6.06 Å. The real crystal's pattern can be another.", "The anisotropy is for 0 K, and includes the dipolar energy. We haven't tested the orbital moments against measurements.", "The remaining notes are on the crystal's structure and ground state.", "r²SCAN can choose the wrong magnetic order, or give one to a crystal that really has none."], "caution": "Some of these results are doubtful; see the notes after them.", "structure": {"cell": {"a": 6.061, "c": 14.107}, "sites": [["Mn", "3a", 0, 0, 0], ["Pd", "9d", 0.5, 0, 0.5], ["O", "6c", 0, 0, 0.2365], ["O", "18h", 0.1422, 0.8578, 0.0836]], "relaxed_in": "r²SCAN", "starting_structure": "a calculated one, made by putting other elements into a structure from the Materials Project or the Crystallography Open Database and relaxing it with the learned potential PET-OMat"}, "values": {"anisotropy_constant_MJ_per_m3": -0.18, "anisotropy_energy_meV_per_magnetic_atom": -0.17, "easy_plane_at_right_angles_to": "c", "direction_is_clear_of_the_known_error": false, "orbital_moments_μB": {"spins along c": {"Mn": -0.012}, "spins along a": {"Mn": -0.012}}}, "ground_state": {"method": "r²SCAN", "program": "dft", "energy_above_hull_meV_per_atom": 45, "magnetic_order": "antiferromagnetic"}, "notes_on_the_results": {"notes": ["Spin–orbit coupling is added to the collinear state by second variation. In r²SCAN the spin moments within atomic spheres are Mn ±2.52 μB. Without spin–orbit coupling, and on a rough k-mesh, the gap is about 1.9 eV.", "The spins come out lying in the plane at right angles to c. Along c they cost 0.171 meV per magnetic atom more, so K = −0.184 MJ/m³. In our tests on insulators semilocal functionals have missed by as much as this K, so which direction is easiest is in some doubt.", "In meV per magnetic atom, the energy along a less that along c is made of −0.156 from spin–orbit coupling in second variation and −0.016 from the dipolar fields between the atoms (without a sample's shape). Half the change in each element's spin–orbit energy is Mn −0.122, Pd −0.031, O −0.004. That splits what two elements cause together equally between them, and would add up to the first part if second order were exact.", "Orbital moments are means over a site's atoms, projected on orthogonalised (Löwdin) atomic orbitals, in second variation, and positive where parallel to the atom's spin.", "The dipolar part is summed over the spin density of the run without spin–orbit coupling. It leaves out each atom's field on itself, taking an atom to be all the points that lie nearest to it. With touching spheres as the atoms, it would be −0.021 meV per magnetic atom, in place of −0.016.", "In its projected form, r²SCAN sees the spin density only along the direction that is being tested, so a tilt of the spins away from that direction has no exchange field.", "The finest k-mesh has 256 points, with a smearing of 0.05 eV. The directions are compared by their free energies at that smearing. The PAW data and the cutoff, of 594 eV, are the defaults of the DFT code.", "The remaining notes are on the crystal's structure and ground state.", "Without a U, the gap in r²SCAN of a compound with moments on an open d shell can be several times too narrow."]}, "run_times": {"this_property": ["r²SCAN single point (24 atoms, 32 k-points, spin-polarised): 42 s on 4 vCPUs (Intel Xeon).", "NumPy and SciPy, dipolar sum over the spin density: 36 s on 4 vCPUs (Intel Xeon).", "r²SCAN single point with force-theorem magnetic anisotropy, continued from the converged state, 2 runs (24 atoms, 32 k-points, spin-polarised): 1.9 min and 4.8 min (256-point k-mesh for the non-self-consistent bands) on 4 vCPUs (Intel Xeon).", "Together these used 32 vCPU-minutes."]}}